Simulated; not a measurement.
{"formula": "KNiF3", "space_group": "Pm-3m", "property": "vacancy", "of": {"defect": "K vacancy", "charge": 0}, "method": {"name": "r²SCAN+U (U = 2.4 eV on Ni) supercell, relaxed in a fixed cell", "program": "dft", "known_error": ""}, "notes": ["It is in an antiferromagnetic supercell of 80 atoms that repeats every 11.4 Å.", "In the compound the chemical potential of K is at most its element's, and wherever it is lower, the vacancy costs less by as much.", "Only the neutral defect was calculated, though in a crystal with a gap a charged one may cost less.", "The remaining notes are on the crystal's structure and ground state.", "In our tests on five chlorides and bromides, the gap in r²SCAN with a U was up to 1.5 eV too narrow. We have tested no fluoride, whose gap may be several eV too narrow.", "r²SCAN+U can choose the wrong magnetic order, or give one to a crystal that really has none."], "caution": "The crystal's structure or ground state is in some doubt; see the notes after the results.", "structure": {"cell": {"a": 4.016}, "sites": [["K", "1a", 0, 0, 0], ["Ni", "1b", 0.5, 0.5, 0.5], ["F", "3c", 0, 0.5, 0.5]], "relaxed_in": "r²SCAN+U (U = 2.4 eV on Ni)", "starting_structure": "a measured one from the Crystallography Open Database"}, "values": {"formation_energy_with_its_atom_put_in_its_element_eV": 6.38, "element_as": "bcc K (space group Im-3m)", "change_of_net_moment_muB": null}, "ground_state": {"method": "r²SCAN+U", "program": "dft", "energy_above_hull_meV_per_atom": 0, "magnetic_order": "antiferromagnetic"}, "notes_on_the_results": {"notes": ["Relaxing moves the nearest atoms: 12 F by 0.07 Å outwards.", "It has no net moment in this cell, where both spins share an odd number of electrons equally, though a lone vacancy would have at least one unpaired. The crystal's gap in r²SCAN+U is 5.11 eV, and the vacancy leaves 1.0 holes in the valence band or near it. Further empty levels lie down to about 0.2 eV under the conduction band. Electrons or holes crowd the band of so small a cell, and an estimate of that, 0.06 eV, has been taken off the energy.", "If K's charge in the crystal is +1, as was assumed, its vacancy leaves one hole. A U can hold it on single atoms, so relaxations were started with it on chosen atoms, and with none chosen. In the lowest, no single atom with a U takes up much of it. Of the three starts, one ended in that state. The start on 1 Ni at 3.5 Å ended with it on no single atom with a U, 0.02 eV higher. The start on 1 Ni at 6.7 Å ended with it on no single atom with a U, 0.03 eV higher. No start put a hole on an anion. Other placements may be lower.", "A learned potential (PET-OMat) gave DFT its first guess, and found no other low minimum by pushing the atoms around this vacancy.", "The remaining notes are on the crystal's structure and ground state.", "Learned potentials relaxed some other structures of this formula and put them higher, and DFT didn't calculate them, so one may still be lower."]}, "run_times": {"this_property": ["The learned potential PET-OMat, relaxations of a supercell with a vacancy (79 atoms, 1 defect position): 40 s on 16 vCPUs (AMD EPYC).", "r²SCAN+U relaxation in a fixed cell, 4 runs (2×2×2 k-mesh, spin-polarised): from 31 s (80 atoms, 4 steps) to 5.0 min (79 atoms, 8 steps) on 16 vCPUs (AMD EPYC), summing to 9.1 min.", "r²SCAN+U single point (10 atoms, 4×4×4 k-mesh, spin-polarised): 7 s on 4 vCPUs (AMD EPYC).", "r²SCAN+U single point (10 atoms, 128 k-points, spin-polarised): 6 s on 4 vCPUs (AMD EPYC).", "r²SCAN+U single point (79 atoms, 16 k-points, spin-polarised): 30 s on 16 vCPUs (AMD EPYC).", "Together these used 2.7 vCPU-hours.", "Its runs, timed or not, include those on the perfect crystal, but not any shared ones behind its element's energy."]}}